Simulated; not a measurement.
{"formula": "AgCrHfS4", "space_group": "Imma", "property": "electric field gradients and quadrupole couplings", "method": {"name": "r²SCAN", "program": "dft", "known_error": "In our tests on 74 crystals, none a known magnet or with a U, 83 quadrupole couplings lay typically 10% from the measured ones, but small ones can be far off, and in four salts with nearly degenerate d orbitals Fe's Mössbauer splittings were mostly 1.6 to 3 times too large."}, "notes": ["The gradients are for atoms at rest. Vzz is the tensor's principal value of largest size. A coupling is the size of eQVzz/h, for the isotope's tabulated quadrupole moment Q (Stone, IAEA, INDC(NDS)-0833, 2021). A site's number counts its element's sites in the structure's order.", "Spin–orbit coupling is left out, which can move the gradients at and beside Hf. In our tests it moved some heavy elements' by next to nothing, and Bi's in Bi₂Se₃ by over half.", "The gradients are those of the magnetic state, whose order, uneven filling of the orbitals or slight distortion can give a site a gradient or an asymmetry that the structure's symmetry forbids. Where it makes a site's atoms differ, the largest is given. An NQR line leaves out the hyperfine field of that order, which would split it.", "The remaining notes are on the crystal's structure and ground state.", "r²SCAN can choose the wrong magnetic order, or give one to a crystal that really has none."], "caution": "The crystal's structure or ground state is in some doubt; see the notes after the results.", "structure": {"cell": {"a": 7.366, "b": 7.474, "c": 10.364}, "sites": [["Ag", "4e", 0, 0.25, 0.6372], ["Cr", "4c", 0.25, 0.25, 0.25], ["Hf", "4a", 0, 0, 0], ["S", "8h", 0, 0.0351, 0.2439], ["S", "8i", 0.235, 0.25, 0.0131]], "relaxed_in": "r²SCAN", "starting_structure": "a calculated one from the Materials Project"}, "values": {"sites": {"Ag": {"Vzz_1e21_V_per_m2": -4.14, "asymmetry": 0.69}, "Cr": {"Vzz_1e21_V_per_m2": -1.05, "asymmetry": 0.51, "isotope": "53Cr", "quadrupole_coupling_size_MHz": 3.81, "highest_NQR_line_MHz": 1.98}, "Hf": {"Vzz_1e21_V_per_m2": -10.1, "asymmetry": 0.35, "isotope": "177Hf", "quadrupole_coupling_size_MHz": 821, "highest_NQR_line_MHz": 174}, "S1": {"Vzz_1e21_V_per_m2": -4.66, "asymmetry": 0.09, "Vzz_axis": "towards a neighbouring Hf", "isotope": "33S", "quadrupole_coupling_size_MHz": 7.82, "highest_NQR_line_MHz": 3.92}, "S2": {"Vzz_1e21_V_per_m2": 3.57, "asymmetry": 0.3, "Vzz_axis": "along c (towards a neighbouring Cr)", "isotope": "33S", "quadrupole_coupling_size_MHz": 5.99, "highest_NQR_line_MHz": 3.04}}}, "ground_state": {"method": "r²SCAN", "program": "dft", "energy_above_hull_meV_per_atom": 3, "magnetic_order": "antiferromagnetic"}, "notes_on_the_results": {"notes": ["By Löwdin's projections, S1's p orbital along the axis of Vzz holds 1.65 electrons, and the two across it 1.57 each on average; S2's p orbital along the axis of Vzz holds 1.55 electrons, and the two across it 1.60 each on average. These counts move charge from anions to cations, so they compare only between sites with like neighbours, and to about 0.03 electron. In our tests an imbalance of under 0.2 electron followed the gradient poorly.", "The remaining notes are on the crystal's structure and ground state.", "The crystal's relaxation began in space group I2_12_12_1 with 14 atoms in the primitive cell, and ended within 0.03 Å of the higher symmetry of space group Imma.", "Learned potentials relaxed some other structures of this formula and put them higher, and DFT didn't calculate them, so one may still be lower.", "Without a U, the gap in r²SCAN of a compound with moments on an open d shell can be several times too narrow."]}, "run_times": {"this_property": ["r²SCAN single point with electric field gradients (28 atoms, 64 k-points, spin-polarised): 33 s on 16 vCPUs (AMD EPYC).", "r²SCAN single point (28 atoms, 64 k-points, spin-polarised): 45 s on 16 vCPUs (AMD EPYC).", "Together these used 21 vCPU-minutes."]}}